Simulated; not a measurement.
{"formula": "Y2CdSe4", "space_group": "Fd-3m", "property": "relaxed structure and formation energy", "method": {"name": "r²SCAN+rVV10", "program": "dft", "known_error": "On compounds with a large volume per atom in our tests, it missed measured formation enthalpies by 0.06 eV per atom and volumes by 1.7% on average. Its competing phases and elements may have used any of our builds. Put on one zero, their energies agreed within 0.13 meV per atom in nine of ten, but about one magnetic run in fifty ended in another state."}, "notes": ["A learned potential took the relaxation's first steps, and DFT finished it. No distortion of lower symmetry was looked for, except any that an order of spins or orbitals brings, so the crystal may be unstable against one.", "The hull is built from a list of measured and predicted phases of these elements, in the same method. Most of those were relaxed by a learned potential and then loosely by DFT, which in a few left the potential's cell as it was.", "In our tests the cohesive energies of 22 transition metals missed by 0.4 eV per atom on average, and a compound carries its elements' errors in proportion.", "The formation energy is relative to hcp Y (ferromagnetic in r²SCAN+rVV10, unlike the real metal; the moments lower that metal by about 40 meV per Y atom), hcp Cd and trigonal Se.", "Our list of phases has no other structure of this formula, so none was compared."], "caution": "Some of these results are doubtful; see the notes after them.", "values": {"formation_energy_eV_per_atom": -1.77, "energy_above_hull_meV_per_atom": 3, "cohesive_energy_eV_per_atom": 4.74, "band_gap_eV": 1.05, "gap_is_direct": true, "least_direct_gap_eV": 1.05, "density_g_per_cm3": 5.05, "volume_Å3_per_atom": 28.46, "magnetic_order": "none", "dimensions_of_bonding": 3, "is_polar": false, "nearest_neighbours_Å": {"Cd–Se": 2.65, "Y–Se": 2.85}, "neighbours": {"Y": "6 Se at 2.85 Å [YSe₆ octahedron]", "Cd": "4 Se at 2.65 Å [CdSe₄ tetrahedron]", "Se": "1 Cd at 2.65 Å and 3 Y at 2.85 Å"}, "lowest_mixture_of_other_formulas": [{"formula": "Y2Se3", "space_group": "Fddd", "share_of_atoms": 0.714, "formation_energy_eV_per_atom": -2.192, "structure_is_from": "the Materials Project"}, {"formula": "CdSe", "space_group": "P6_3mc", "share_of_atoms": 0.286, "formation_energy_eV_per_atom": -0.726, "structure_is_from": "the Materials Project"}], "energy_above_that_mixture_meV_per_atom": 3}, "structure": {"origin_choice": 2, "cell": {"a": 11.681}, "sites": [["Y", "16c", 0, 0, 0], ["Cd", "8b", 0.375, 0.375, 0.375], ["Se", "32e", 0.2439, 0.2439, 0.2439]], "relaxed_in": "r²SCAN+rVV10", "before_relaxation": {"source": "a calculated one from the Materials Project", "space_group": "Fd-3m", "origin_choice": 2, "cell": {"a": 11.737}, "sites": [["Y", "16c", 0, 0, 0], ["Cd", "8b", 0.375, 0.375, 0.375], ["Se", "32e", 0.2435, 0.2435, 0.2435]]}}, "notes_on_the_results": {"notes": ["Through its 6 Se, Y shares edges with 6 Y, and corners with 6 Cd. Through its 4 Se, Cd shares corners with 12 Y.", "The relaxed crystal is itself among the listed phases, one from the Materials Project, and the Materials Project or the COD lists a sample in its space group.", "No moments survive from a start with parallel spins.", "The band gap is direct, at Γ.", "At its size, the gap in r²SCAN+rVV10 is typically 20 to 40% too narrow, by our tests, and can be under half the real one."]}, "run_times": {"relaxation_and_ground_state": ["r²SCAN+rVV10 single point, 2 runs (14 atoms): 17 s (5×5×5 k-mesh) and 19 s (3×3×3 k-mesh, spin-polarised) on 4 vCPUs (AMD EPYC).", "r²SCAN+rVV10 relaxation (14 atoms, 3×3×3 k-mesh, 4 steps): 16 s on 4 vCPUs (AMD EPYC).", "r²SCAN+rVV10 single point with band energies, 2 runs (14 atoms, 3×3×3 k-mesh): 10 s (bands at 2 k-points) and 18 s (bands at 22 k-points) on 4 vCPUs (AMD EPYC).", "Together these used 5.3 vCPU-minutes."]}}